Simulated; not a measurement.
{"conductor": "TiAl (L10)", "space_group": "P4/mmm (123)", "shape": "a free-standing wire along [100]", "atoms_in_the_bare_cut's_repeat": "Al7Ti7", "nominal_diameter_nm_at_r²SCAN's_lattice": 0.85, "series": ["The wires of TiAl (L10) along [100]", "Conductors' bare wires of about 0.8 nm in diameter"], "about": "The ballistic conductance counts the channels that are open along the current, with the atoms at rest. It's the most that this perfect periodic structure could pass, with ideal contacts, and isn't a resistivity: a real line conducts far less once it's longer than a mean free path, and roughness can scatter its surface's states most.", "method": "Plane-wave PAW DFT in VASP, in r²SCAN, PBEsol and RPBE, at 450 eV, with the datasets Al and Ti_pv, about 11 Å of vacuum and no dipole correction. The structure is r²SCAN's, and in PBEsol and RPBE it's scaled evenly to that method's own bulk volume, without being relaxed again. The self-consistent run, which gives the work function, has a Gaussian smearing of 0.06 eV, and k-points that span 60 Å or more. In its fixed potential we took the bands and their slopes at 48 k-points in r²SCAN, on a mesh that is 3 times as fine near the Fermi level. Our own script then continued each level linearly across its cell of that mesh, found the chemical potential at 300 K, and averaged the number of open channels over the electrons' energies. The bulk's values are calculated likewise, along the same direction. The nominal diameter and cross-section are those of a cylinder that holds the conductor's atoms at the bulk's mean volume for an atom. The excess energy is at 0 K, over as much of the bulk crystal as its atoms make. 1 fΩ m² is 10⁻¹⁵ Ω m², and one quantum is 77.5 µS.", "structure_found_by": "Of the round cuts of about this diameter through the crystal, we took the one that breaks the fewest bonds for its girth and keeps near the formula, by a count of bonds and not by DFT. It keeps r²SCAN's bulk lattice along its axis, in the shortest repeat. PBEsol relaxed all its atoms, both as cut and from a shaken start with no symmetry. The shaken one ended no lower, to within 6 meV, so r²SCAN then relaxed the other. Longer repeats and other packings weren't searched, so it needn't be the lowest form, and a real wire might reconstruct or break up. r²SCAN's relaxation has 0.1 eV of smearing, and k-points that span 80 Å or more. With those it also tried a start with parallel moments and one with mixed signs. The cell is 0.820 eV lower with moments, so it was relaxed again with them, and the other methods start from those. Each method's final run also started from larger moments, whose state is taken, with no further relaxation, if it's over 3 meV lower. r²SCAN was also searched again with its final run's settings, from parallel and mixed moments, and the lowest settled state is taken if it's over 3 meV lower, in that method alone and with no further relaxation. Another magnetic order may be lower still.", "tests": "Our sums gave free electrons' exact conductance within 1% in one, two and three dimensions, but they can miscount at a node or a small gap, usually upwards, unless the mesh there is very fine. Several metals' bulk conductances are within about 1% of those that a second code, our DFT code, gave by another method, and CoSi's and CuAl2's within 3%. A finer mesh moved most tested bulks' by at most about 1%. In six wires, of Cu, Ru, Mo, NiAl, CoSi and NbAs, a cutoff of 600 eV, 5 Å more vacuum or denser k-points in the self-consistent run moved r²SCAN's conductance by at most 1.3%, its excess energy by 0.2% and its work function by 0.09 eV (2%). Two other settings matter more. ", "lab_check": "The conductance hasn't been checked against measurements. The work functions missed our check, on 24 clean faces of ten elements, in films of 1.5 nm or more, against Derry, Kern and Worth's recommended values (as arXiv:1902.07811 quotes them). On average r²SCAN's were 0.28 eV (5.9%) off, PBEsol's 0.20 eV (4.2%) and RPBE's 0.41 eV (8.7%), mostly too low, where our mark was 5%. Their changes between faces were 38 to 43% off, against a mark of 35%, though about 89% had the right sign.", "doubts": ["Its planes and directions are indexed in the four-atom, face-centred cell.", "Some of these results are doubtful; see the notes after them."], "results": {"r²SCAN": {"ballistic_conductance_along": {"[100]": {"in_quanta_of_2e2_over_h": 1.85, "per_area_of_the_cross_section_per_fOhm_m2": 0.254, "the_bulk's_per_fOhm_m2": 0.853, "over_the_bulk's": 0.298, "quanta_with_the_chemical_potential_shifted_by_eV": {"-0.2": 1.58, "-0.1": 1.8, "+0.1": 2.62, "+0.2": 2.13}, "percent_in_the_up_spin": 46, "conductivity_over_the_bulk's_if_all_states_had_one_lifetime": 0.202}}, "density_of_states_at_the_chemical_potential_per_eV_and_atom_of_the_conductor": 0.347, "the_bulk's_density_of_states": 0.778, "work_function_eV": 3.67, "excess_energy_eV_per_atom": 1.049, "excess_energy_per_nominal_surface_J_m2": 2.22, "moments_in_the_atoms'_spheres_muB": {"least": -0.53, "most": 1.46, "sum": 5.15}}, "PBEsol": {"lengths_scaled_by": 0.9942, "ballistic_conductance_along": {"[100]": {"in_quanta_of_2e2_over_h": 1.44, "per_area_of_the_cross_section_per_fOhm_m2": 0.199, "the_bulk's_per_fOhm_m2": 0.895, "over_the_bulk's": 0.222, "quanta_with_the_chemical_potential_shifted_by_eV": {"-0.2": 3.33, "-0.1": 1.93, "+0.1": 2.73, "+0.2": 2.96}, "percent_in_the_up_spin": 60, "conductivity_over_the_bulk's_if_all_states_had_one_lifetime": 0.104}}, "density_of_states_at_the_chemical_potential_per_eV_and_atom_of_the_conductor": 0.594, "the_bulk's_density_of_states": 0.891, "work_function_eV": 3.73, "excess_energy_eV_per_atom": 1.096, "excess_energy_per_nominal_surface_J_m2": 2.35, "moments_in_the_atoms'_spheres_muB": {"least": -0.72, "most": 1.19, "sum": 2.02}}, "RPBE": {"lengths_scaled_by": 1.0112, "ballistic_conductance_along": {"[100]": {"in_quanta_of_2e2_over_h": 2.55, "per_area_of_the_cross_section_per_fOhm_m2": 0.342, "the_bulk's_per_fOhm_m2": 0.849, "over_the_bulk's": 0.403, "quanta_with_the_chemical_potential_shifted_by_eV": {"-0.2": 2.98, "-0.1": 2.71, "+0.1": 2.66, "+0.2": 3.13}, "percent_in_the_up_spin": 52, "conductivity_over_the_bulk's_if_all_states_had_one_lifetime": 0.225}}, "density_of_states_at_the_chemical_potential_per_eV_and_atom_of_the_conductor": 0.685, "the_bulk's_density_of_states": 0.905, "work_function_eV": 3.61, "excess_energy_eV_per_atom": 0.953, "excess_energy_per_nominal_surface_J_m2": 1.97, "moments_in_the_atoms'_spheres_muB": {"least": -0.2, "most": 1.3, "sum": 4.79}, "another_state_of_the_spins": {"from": "the relaxation's own state, so the values above are from larger starting moments", "the_cell's_energy_over_the_state_above_eV": 0.042, "moments_muB": {"least": -0.22, "most": 1.25, "sum": 3.53}, "conductance_per_area_per_fOhm_m2": {"[100]": 0.372}}}}, "agreement_on_the_conductance_per_area": {"[100]": {"range_across_methods_as_percent_of_their_mean": 54, "it_is": "below the bulk's in every method"}}, "inside_the_wire": {"about": "In r²SCAN. The shares of the conductance along [100] weigh each state by its projections on the atoms' spheres, which favour d orbitals.", "a_bond_joins_atoms_of_the_ideal_cut_within_A": 3.37, "percent_of_the_bulk's_bonds_lost": 33, "mean_change_in_a_bond's_length_percent": -1.9, "widest_distance_across_between_nuclei_A": 7.0, "percent_of_atoms_that_lost_a_bond": 86, "percent_of_the_conductance_on_those": 84}, "structure_in_r²SCAN": {"repeat_A": [[3.9766, 0.0, 0.0]], "currents'_directions": {"[100]": [1.0, 0.0, 0.0]}, "atoms_A": [["Al", 0.0, 4.17, 7.221], ["Ti", 1.988, 4.209, 9.1], ["Al", 1.988, 6.29, 7.156], ["Al", 1.988, 2.13, 7.211], ["Ti", 0.0, 6.202, 9.211], ["Ti", 0.0, 2.238, 9.233], ["Ti", 1.988, 4.189, 5.357], ["Ti", 0.0, 6.13, 5.279], ["Al", 0.0, 4.185, 11.144], ["Ti", 0.0, 2.253, 5.332], ["Al", 1.988, 5.987, 11.218], ["Al", 0.0, 8.133, 7.282], ["Al", 1.988, 2.388, 11.13], ["Ti", 1.988, 7.996, 9.308]], "their_moments_muB": [-0.03, -0.51, -0.04, -0.04, 0.37, 0.64, 0.84, 1.27, -0.02, 1.47, -0.06, -0.03, -0.07, 1.41]}, "notes_on_the_results": {"doubts": ["It has moments in r²SCAN, unlike the bulk in these runs. r²SCAN tends to overestimate a metal's moments, so they may be too large or spurious.", "In PBEsol the conductance changes by over half within 0.1 eV of the chemical potential, so a small error in the levels would move it much.", "In RPBE two starts ended in different states of the spins. "]}, "run_times": ["r²SCAN relaxation of a bulk crystal, in VASP (2 atoms): 24 s on 16 vCPUs (AMD EPYC).", "r²SCAN bands of a bulk crystal, in VASP (2 atoms): 629 s on 16 vCPUs (Intel Xeon).", "PBEsol relaxation of a bulk crystal, in VASP, 2 runs (2 atoms): 21 to 22 s each on 16 vCPUs (AMD EPYC).", "PBEsol bands of a bulk crystal, in VASP (2 atoms): 284 s on 16 vCPUs (AMD EPYC).", "RPBE relaxation of a bulk crystal, in VASP, 2 runs (2 atoms): 9 to 23 s each on 16 vCPUs (AMD EPYC).", "RPBE bands of a bulk crystal, in VASP (2 atoms): 62 s on 16 vCPUs (AMD EPYC).", "PBEsol relaxation of a wire, in VASP, 2 runs (14 atoms): 164 to 207 s each on 32 vCPUs (AMD EPYC).", "r²SCAN relaxation of a wire, in VASP, 2 runs (14 atoms): 360 to 679 s each on 32 vCPUs (AMD EPYC, Intel Xeon).", "r²SCAN single point of a wire, in VASP, 5 runs (14 atoms): 271 to 2,123 s each on 32 vCPUs (AMD EPYC, Intel Xeon).", "r²SCAN relaxation of a wire, in VASP, which ended unfinished (14 atoms): 849 s on 32 vCPUs (Intel Xeon).", "r²SCAN bands of a wire, in VASP (14 atoms): 929 s on 32 vCPUs (Intel Xeon).", "r²SCAN single point of a bulk crystal, in VASP (2 atoms): 91 s on 16 vCPUs (AMD EPYC).", "PBEsol bands of a wire, in VASP (14 atoms): 944 s on 32 vCPUs (AMD EPYC).", "PBEsol single point of a wire, in VASP (14 atoms): 393 s on 32 vCPUs (Intel Xeon).", "PBEsol single point of a bulk crystal, in VASP (2 atoms): 31 s on 16 vCPUs (AMD EPYC).", "RPBE bands of a wire, in VASP, 2 runs (14 atoms): 574 to 596 s each on 32 vCPUs (AMD EPYC).", "RPBE single point of a wire, in VASP (14 atoms): 179 s on 32 vCPUs (Intel Xeon).", "RPBE single point of a bulk crystal, in VASP (2 atoms): 29 s on 16 vCPUs (AMD EPYC)."]}